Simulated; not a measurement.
{"formula": "FrSrAs", "space_group": "P4/nmm", "property": "spin–orbit splittings at the band edges", "method": {"name": "r²SCAN with spin–orbit coupling", "program": "dft", "known_error": "In our tests on 11 semiconductors with no atom heavier than tellurium, r²SCAN's split-off energies were typically 5% under the measured ones (in Carrier and Wei, arXiv:cond-mat/0403409), while its gaps are usually too narrow, and its spin splittings have had only one test against measurement (Sakano et al., arXiv:1205.3005)."}, "notes": ["The bands, and so the gap, were made self-consistent with spin–orbit coupling, with no atom moved.", "The crystal has an inversion, which with time reversal keeps every level twofold, so no band's spins are split.", "Coordinates of k are in the reciprocal axes of the conventional cell.", "The remaining notes are on the crystal's structure and ground state.", "Nearly all the compounds of Fr from which the hull is built are copies of like elements' compounds, so a missing competing phase is likelier than usual.", "The gap in r²SCAN+rVV10 is typically 20 to 30% too narrow, by our tests."], "structure": {"origin_choice": 2, "cell": {"a": 5.442, "c": 8.36}, "sites": [["Fr", "2c", 0.25, 0.25, 0.3781], ["Sr", "2a", 0.75, 0.25, 0], ["As", "2c", 0.25, 0.25, 0.8169]], "relaxed_in": "r²SCAN+rVV10", "starting_structure": "a guess, made by putting other elements into another crystal's structure, with its cell estimated from like compounds, by learned potentials and a fit to DFT's volumes"}, "values": {"r²SCAN_gap_without_the_coupling_eV": 1.2, "r²SCAN_gap_with_the_coupling_eV": 1.18, "valence_top_at": "near k = (0.46, 0.45, 0)", "conduction_bottom_at": "Γ", "valence_spin_splitting_meV": 0, "valence_spin_splitting_coefficient_α_eV_Å": 0, "conduction_spin_splitting_meV": 0, "conduction_spin_splitting_coefficient_α_eV_Å": 0}, "ground_state": {"method": "r²SCAN+rVV10", "program": "dft", "energy_above_hull_meV_per_atom": 0, "magnetic_order": "none"}, "notes_on_the_results": {"notes": ["Without the coupling, neither edge is a threefold level that lies clear of the other bands, so no split-off energy is given."]}, "run_times": {"this_property": ["r²SCAN single point, 2 runs (6 atoms): 7 s (36 k-points) and 11 s (150 k-points) on 4 vCPUs (Intel Xeon).", "r²SCAN single point with band energies, 2 runs (6 atoms, 36 k-points): 6 s (bands at 6 k-points) and 17 s (bands at 46 k-points) on 4 vCPUs (Intel Xeon).", "r²SCAN+SOC single point with band energies (6 atoms, 36 k-points, with a search for the band edges over many further k-points): 1.9 min on 16 vCPUs (Intel Xeon).", "Together these used 34 vCPU-minutes."]}}